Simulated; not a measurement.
{"formula": "SrCa2TeO6", "space_group": "R-3", "property": "relaxed structure and formation energy", "method": {"name": "r²SCAN", "program": "dft", "known_error": "On oxides and halides in our tests, it missed measured formation enthalpies by 0.07 eV per atom and volumes by 1% on average. Its competing phases and elements may have used any of our builds. Put on one zero, their energies agreed within 0.13 meV per atom in nine of ten, but about one magnetic run in fifty ended in another state."}, "notes": ["A learned potential took the relaxation's first steps, and DFT finished it. No distortion of lower symmetry was looked for, except any that an order of spins or orbitals brings, so the crystal may be unstable against one.", "The values with spin–orbit coupling rest on a further run, with no atom moved. All the others leave it out.", "The hull is built from a list of measured and predicted phases of these elements, in the same method. Most of those were relaxed by a learned potential and then loosely by DFT, which in a few left the potential's cell as it was.", "The formation energy is relative to fcc Sr (ferromagnetic in r²SCAN, unlike the real metal; the moments lower that metal by about 8 meV per Sr atom), fcc Ca, trigonal Te and O₂ molecules.", "Our list of phases has no other structure of this formula, so none was compared.", "The gap in r²SCAN is typically 20 to 30% too narrow, by our tests."], "structure": {"cell": {"a": 5.924, "c": 14.107}, "sites": [["Sr", "3a", 0, 0, 0], ["Ca", "6c", 0, 0, 0.2769], ["Te", "3b", 0, 0, 0.5], ["O", "18f", 0.0174, 0.2709, 0.5815]], "relaxed_in": "r²SCAN", "before_relaxation": {"source": "a calculated one from the Open Quantum Materials Database", "space_group": "R-3", "cell": {"a": 5.911, "c": 14.133}, "sites": [["Sr", "3a", 0, 0, 0], ["Ca", "6c", 0, 0, 0.2778], ["Te", "3b", 0, 0, 0.5], ["O", "18f", 0.0164, 0.2731, 0.582]]}}, "values": {"formation_energy_eV_per_atom": -2.532, "energy_above_hull_meV_per_atom": 87, "cohesive_energy_eV_per_atom": 5.06, "band_gap_eV": 4.12, "gap_is_direct": false, "least_direct_gap_eV": 4.5, "density_g_per_cm3": 4.55, "volume_Å3_per_atom": 14.29, "magnetic_order": "none", "formation_energy_with_spin_orbit_eV_per_atom": -2.525, "band_gap_with_spin_orbit_eV": 4.12, "least_direct_gap_with_spin_orbit_eV": 4.51, "dimensions_of_bonding": 3, "is_polar": false, "nearest_neighbours_Å": {"Te–O": 1.93, "Ca–O": 2.32, "Sr–O": 2.46}, "neighbours": {"Sr": "6 O at 2.46 Å [SrO₆ octahedron, angles 82 to 98°]", "Ca": "6 O (3 at 2.32 and 3 at 2.53 Å)", "Te": "6 O at 1.93 Å [TeO₆ octahedron]", "O": "1 Te at 1.93 Å, 2 Ca at 2.32 and 2.53 Å and 1 Sr at 2.46 Å"}, "shortest_distances_of_other_pairs_Å": {"Sr–Ca": 3.51, "Ca–Ca": 3.77}, "lowest_mixture_of_other_formulas": [{"formula": "Sr2CaTeO6", "space_group": "P2_1/c", "share_of_atoms": 0.5, "formation_energy_eV_per_atom": -2.617, "structure_is_from": "the Materials Project"}, {"formula": "Ca3TeO6", "space_group": "R-3", "share_of_atoms": 0.5, "formation_energy_eV_per_atom": -2.62, "structure_is_by_analogy": true}], "energy_above_that_mixture_meV_per_atom": 87}, "notes_on_the_results": {"notes": ["Through its 6 O, Sr shares edges with 6 Ca, and corners with 6 Te. Through its 6 O, Ca shares a face with 1 Te, edges with 3 Sr and 3 Ca, and corners with 3 Te. Through its 6 O, Te shares faces with 2 Ca, and corners with 6 Sr and 6 Ca.", "No moments survive from a start with parallel spins.", "The band gap is indirect, from the zone-boundary point k = (0.5, 0, 0.5) to Γ. The least direct gap lies at Γ. Here k is in the reciprocal axes of the conventional cell."]}, "run_times": {"relaxation_and_ground_state": ["The learned potential PET-MAD, first guess at the structure, which DFT may not use (10 atoms): 12 s on 4 vCPUs (AMD EPYC).", "r²SCAN single point, 3 runs (10 atoms): from 5 s (50 k-points) to 12 s (7×7×7 k-mesh) on 4 vCPUs (AMD EPYC), summing to 26 s.", "r²SCAN relaxation (10 atoms, 4×4×4 k-mesh, 5 steps): 9 s on 4 vCPUs (AMD EPYC).", "r²SCAN single point with band energies, 3 runs (10 atoms, 4×4×4 k-mesh): from 6 s (bands at 15 k-points) to 14 s (bands at 81 k-points) on 4 vCPUs (AMD EPYC), summing to 28 s.", "r²SCAN+SOC single point with band energies (10 atoms, 50 k-points, bands at 9 k-points): 10 s on 4 vCPUs (AMD EPYC).", "Together these used 5.7 vCPU-minutes."]}}